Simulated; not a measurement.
{"formula": "TeSO5", "space_group": "P-1", "property": "large polarons", "method": {"name": "r²SCAN+rVV10, by Fröhlich's model and Feynman's solution of it, from the band masses, the Born charges and the vibrations at Γ, with the response to a field in r²SCAN", "program": "dft", "known_error": "In our tests on six simple semiconductors and halides, the electrons' coupling lay within 20% of the value that follows from measurements in five (listed by Devreese, arXiv:cond-mat/0004497) and was half of it in CuCl (whose measured phonon we took from memory), and holes, edges of d or f bands and compounds of Pb, Bi or Po weren't tested."}, "notes": ["Spin–orbit coupling is left out. Where an edge is made of the levels of Te, other than s levels, it can change that carrier's mass severalfold, and the other values change with the mass.", "Masses are in electron masses, at the polar phonons' energy from each band edge, and α is the Fröhlich coupling. The model leaves out short-range forces, which can trap a carrier whatever its α.", "Here k is in the reciprocal vectors of the cell that is given.", "The remaining notes are on the crystal's structure and ground state.", "The gap in r²SCAN+rVV10 is typically 20 to 30% too narrow, by our tests.", "With spin–orbit coupling a gap in r²SCAN+rVV10 is usually too narrow, so it needn't be nearer the real one than the gap without."], "caution": "The crystal's structure or ground state is in some doubt; see the notes after the results.", "structure": {"cell": {"a": 8.175, "b": 8.328, "c": 11.792, "alpha": 82.3, "beta": 71.02, "gamma": 81.26}, "sites": [["Te", "2i", 0.0516, 0.2233, 0.2242], ["Te", "2i", 0.0714, 0.8195, 0.1577], ["Te", "2i", 0.4039, 0.2533, 0.3458], ["Te", "2i", 0.4321, 0.6904, 0.2626], ["S", "2i", 0.1869, 0.3448, 0.601], ["S", "2i", 0.2234, 0.8304, 0.5237], ["S", "2i", 0.2468, 0.388, 0.9565], ["S", "2i", 0.3087, 0.8962, 0.8799], ["O", "2i", 0.0293, 0.8614, 0.5887], ["O", "2i", 0.0819, 0.4856, 0.6545], ["O", "2i", 0.1108, 0.1892, 0.6717], ["O", "2i", 0.1246, 0.9221, 0.8781], ["O", "2i", 0.1403, -0.0041, 0.2154], ["O", "2i", 0.1725, 0.3394, 0.4757], ["O", "2i", 0.1711, 0.5264, 0.0252], ["O", "2i", 0.1991, 0.2313, 0.0376], ["O", "2i", 0.2009, 0.3832, 0.8478], ["O", "2i", 0.2284, 0.6719, 0.2203], ["O", "2i", 0.2583, 0.2749, 0.2438], ["O", "2i", 0.2417, 0.7012, 0.4413], ["O", "2i", 0.2905, 0.9751, 0.4521], ["O", "2i", 0.304, 0.878, 0.0087], ["O", "2i", 0.3024, 0.769, 0.6184], ["O", "2i", 0.3727, 0.3243, 0.5869], ["O", "2i", 0.3914, 0.7377, 0.8286], ["O", "2i", 0.4085, 0.0259, 0.8118], ["O", "2i", 0.446, 0.3749, 0.917], ["O", "2i", 0.4547, 0.4713, 0.3196]], "relaxed_in": "r²SCAN+rVV10", "starting_structure": "a calculated one from the Materials Project"}, "values": {"electron_frohlich_coupling": 7.89, "electron_polaron_binding_meV": null, "electron_polaron_mass_m_e": null, "hole_frohlich_coupling": null, "hole_polaron_binding_meV": null, "hole_polaron_mass_m_e": null, "mean_longitudinal_polar_phonon_meV": 53}, "ground_state": {"method": "r²SCAN+rVV10", "program": "dft", "energy_above_hull_meV_per_atom": 0, "magnetic_order": "none"}, "notes_on_the_results": {"notes": ["ε∞ is 3.59 and ε₀ is 21.1, and 1/ε∞ − 1/ε₀, as a mean over directions, is 0.220. The longitudinal polar modes that screen most lie between 19 and 141 meV. One mean stands for them only roughly.", "Electrons, at a point near k = (0.23, 0.31, −0.19): the conductivity mass is 5.8, and α uses ⟨√m⟩² = 4.3. Summed over the polar modes, α is 7.89, and with a mean phonon of 53 meV the length √(ħ/2mω) is 4.1 Å. The polaron is bound by 505 meV, and its mass is 190. By direction and band, the masses run from about 2.2 to 8.1 or more, so one mass stands for them only roughly. The polaron's binding and mass count as no value, since so strongly coupled a carrier may well trap itself and hop, which a large polaron's model doesn't describe.", "Holes, at the zone-boundary point k = (0.5, 0, 0.5): the conductivity mass is 7.1, and α uses ⟨√m⟩² = 4.7. Summed over the polar modes, α is 8.27, and with a mean phonon of 52 meV the length √(ħ/2mω) is 3.9 Å. The polaron is bound by 533 meV, and its mass is 320. With the band's anisotropy, the coupling adds to the polaron's mass, to first order, as α = 9.24 would in a round band. By direction and band, the masses run from about 2.3 to 15 or more, so one mass stands for them only roughly. The polaron's binding and mass are unsure, since so strongly coupled a carrier may well trap itself and hop, which a large polaron's model doesn't describe. Many carriers would lie further from the edge than the band was followed, so the conductivity mass and the polaron's mass are rough. None of these numbers for the holes counts as a value, since in r²SCAN+rVV10 another valley at Γ, or a flat stretch of the band, lies within 0.05 eV of their edge, and the model leaves that out.", "Each band within 0.12 eV of an edge is calculated out to 0.4 Å⁻¹ from it, and interpolated smoothly between the calculated directions. The conductivity mass is from the carriers' mean squared speed in those bands, by Boltzmann's weights. Their kT is set to two fifths of the phonons' energy, so that a parabolic band's current would be carried at that energy.", "For the coupling and the range of masses, a band is taken as a parabola in each direction, which understates α and the polaron's mass where it flattens further out. Where it doesn't reach the phonons' energy, the parabola is fitted where it comes nearest to that, and is rough. In the coupling, a split-off band counts by its Boltzmann factor at 300 K, or is left out if it's over 0.04 eV away and flat in some direction. A polaron's mass is the conductivity mass times the factor that Feynman's whole solution gives for the ellipsoid that best fits its band.", "The remaining notes are on the crystal's structure and ground state.", "The ground state's band edges weren't searched for again with spin–orbit coupling, so its gap with that may be too wide."]}, "run_times": {"this_property": ["r²SCAN+rVV10 finite-difference Γ-point phonons with their ground state (56 atoms, 18 k-points): 41 min on 16 vCPUs (AMD EPYC).", "r²SCAN DFPT permittivity and Born charges with their ground state (56 atoms, 18 k-points, further k-points of its own for the field's response): 59 s on 16 vCPUs (AMD EPYC).", "r²SCAN+rVV10 single point with band energies, 7 runs (56 atoms, 18 k-points): from 15 s (bands at 1 k-point) to 2.1 min (bands at 197 k-points) on 16 vCPUs (AMD EPYC), summing to 7.2 min.", "Together these used 13 vCPU-hours."]}}